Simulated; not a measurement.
{"formula": "CsK2SbS4", "space_group": "I-42m", "property": "Mössbauer parameters", "of": {"nucleus": "121Sb"}, "method": {"name": "r²SCAN+rVV10", "program": "dft", "known_error": "In our tests its isomer shifts missed 16 measured ones by 0.5 mm/s on average, and its quadrupole couplings missed 83 measured ones of various elements, three of them Sb's, by 10% in the median."}, "notes": ["The parameters are for atoms at rest. Velocities are for the γ ray of 37.13 keV. The coupling is eQVzz, for the ground level's tabulated quadrupole moment Q of −543 mb (Stone, IAEA, INDC(NDS)-0833, 2021).", "The isomer shift is against InSb, from the density at the nucleus by a straight line that is fitted to the measured shifts of 16 sites. In our tests that line put InSb itself at +0.47 mm/s, and not at zero. How well it ranks similar crystals hasn't been tested.", "Spin–orbit coupling is left out, which can move the gradients at and beside Sb. In our tests it moved some heavy elements' by next to nothing, and Bi's in Bi₂Se₃ by over half.", "The remaining notes are on the crystal's structure and ground state.", "The gap in r²SCAN+rVV10 is typically 20 to 30% too narrow, by our tests."], "values": {"sites": {"Sb": {"isomer_shift_mm_per_s": 2.96, "quadrupole_coupling_mm_per_s": -0.79, "Vzz_1e21_V_per_m2": 1.81, "asymmetry": 0, "Vzz_axis": "along c"}}}, "structure": {"cell": {"a": 7.937, "c": 8.725}, "sites": [["Cs", "2a", 0, 0, 0], ["K", "4d", 0, 0.5, 0.25], ["Sb", "2b", 0, 0, 0.5], ["S", "8i", 0.1747, 0.1747, 0.3534]], "relaxed_in": "r²SCAN+rVV10", "starting_structure": "a calculated one from the Alexandria database"}, "ground_state": {"method": "r²SCAN+rVV10", "program": "dft", "energy_above_hull_meV_per_atom": 55, "magnetic_order": "none"}, "notes_on_the_results": {"notes": ["By Löwdin's projections, Sb's valence shell holds 1.32 s and 2.47 p electrons, of which the p orbital along the axis of Vzz holds 0.82 electrons, and the two across it 0.82 each on average. These counts move charge from anions to cations, so they compare only between sites with like neighbours, and to about 0.03 electron. In our tests an imbalance of under 0.2 electron followed the gradient poorly. In a few test crystals an s electron was worth about −19 mm/s of shift, and a p electron +1."]}, "run_times": {"this_property": ["r²SCAN+rVV10 single point with electric field gradients (8 atoms, 192 k-points): 25 s on 4 vCPUs (Intel Xeon).", "r²SCAN+rVV10 single point (8 atoms, 192 k-points): 32 s on 4 vCPUs (Intel Xeon).", "Together these used 3.8 vCPU-minutes."]}}